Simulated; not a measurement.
{"formula": "Ra3As2S8", "space_group": "P-3m1", "property": "spin–orbit splittings at the band edges", "method": {"name": "r²SCAN with spin–orbit coupling", "program": "dft", "known_error": "In our tests on 11 semiconductors with no atom heavier than tellurium, r²SCAN's split-off energies were typically 5% under the measured ones (in Carrier and Wei, arXiv:cond-mat/0403409), while its gaps are usually too narrow, and its spin splittings have had only one test against measurement (Sakano et al., arXiv:1205.3005)."}, "notes": ["The bands, and so the gap, were made self-consistent with spin–orbit coupling, with no atom moved.", "The crystal has an inversion, which with time reversal keeps every level twofold, so no band's spins are split.", "The remaining notes are on the crystal's structure and ground state.", "Nearly all the compounds of Ra from which the hull is built are copies of like elements' compounds, so a missing competing phase is likelier than usual.", "The gap in r²SCAN+rVV10 is typically 20 to 30% too narrow, by our tests."], "structure": {"cell": {"a": 6.813, "c": 8.985}, "sites": [["Ra", "1a", 0, 0, 0], ["Ra", "2d", "1/3", "2/3", 0.3715], ["As", "2d", "1/3", "2/3", 0.785], ["S", "2d", "1/3", "2/3", 0.0228], ["S", "6i", 0.1647, 0.8353, 0.69]], "relaxed_in": "r²SCAN+rVV10", "starting_structure": "a guess, made by putting other elements into another crystal's structure, with its cell estimated from like compounds, by learned potentials and a fit to DFT's volumes"}, "values": {"r²SCAN_gap_without_the_coupling_eV": 1.62, "r²SCAN_gap_with_the_coupling_eV": 1.62, "valence_top_at": "Γ", "conduction_bottom_at": "A", "valence_spin_splitting_meV": 0, "valence_spin_splitting_coefficient_α_eV_Å": 0, "conduction_spin_splitting_meV": 0, "conduction_spin_splitting_coefficient_α_eV_Å": 0}, "ground_state": {"method": "r²SCAN+rVV10", "program": "dft", "energy_above_hull_meV_per_atom": 0, "magnetic_order": "none"}, "notes_on_the_results": {"notes": ["Without the coupling, neither edge is a threefold level that lies clear of the other bands, so no split-off energy is given."]}, "run_times": {"this_property": ["r²SCAN single point, 2 runs (13 atoms): 21 s (36 k-points) and 44 s (144 k-points) on 4 vCPUs (Intel Xeon).", "r²SCAN single point with band energies, 2 runs (13 atoms, 36 k-points): 24 s (bands at 6 k-points) and 38 s (bands at 24 k-points) on 4 vCPUs (Intel Xeon).", "r²SCAN+SOC single point with band energies (13 atoms, 36 k-points, with a search for the band edges over many further k-points): 4.4 min on 16 vCPUs (Intel Xeon).", "Together these used 79 vCPU-minutes."]}}